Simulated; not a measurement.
{"formula": "CsTlSiF6", "space_group": "P312", "property": "relaxed structure and formation energy", "method": {"name": "r²SCAN", "program": "our DFT code", "known_error": "On oxides and halides in our tests, it missed measured formation enthalpies by 0.07 eV per atom and volumes by 1% on average. Its competing phases and elements may have used any of our builds. Put on one zero, their energies agreed within 0.13 meV per atom in nine of ten, but about one magnetic run in fifty ended in another state."}, "notes": ["A learned potential took the relaxation's first steps, and DFT finished it. No distortion of lower symmetry was looked for, except any that an order of spins or orbitals brings, so the crystal may be unstable against one.", "The values with spin–orbit coupling rest on a further run, with no atom moved. All the others leave it out. In our tests on six compounds, our DFT code and VASP differed by 0.01 eV per atom on average in the coupling's effect on the formation energy.", "The hull is built from a list of measured and predicted phases of these elements, in the same method. Most of those were relaxed by a learned potential and then loosely by DFT, which in a few left the potential's cell as it was.", "Without spin–orbit coupling, which lowers free atoms of Tl, Pb, Bi and Po, the cohesive energy is too high.", "The formation energy is relative to bcc Cs, hcp Tl, diamond Si and F₂ molecules.", "Our list of phases has no other structure of this formula, so none was compared.", "Without spin–orbit coupling, the gap in r²SCAN of a halide of Tl or Pb is typically about 10% too narrow.", "With spin–orbit coupling a gap in r²SCAN is usually too narrow, so it needn't be nearer the real one than the gap without."], "values": {"formation_energy_eV_per_atom": -3.086, "energy_above_hull_meV_per_atom": 65, "cohesive_energy_eV_per_atom": 4.5, "band_gap_eV": 4.98, "gap_is_direct": false, "least_direct_gap_eV": 5.25, "density_g_per_cm3": 4.28, "volume_Å3_per_atom": 20.65, "magnetic_order": "none", "formation_energy_with_spin_orbit_eV_per_atom": -3.064, "band_gap_with_spin_orbit_eV": 4.78, "least_direct_gap_with_spin_orbit_eV": 4.98, "dimensions_of_bonding": 3, "is_polar": false, "nearest_neighbours_Å": {"Si–F": 1.7, "Tl–F": 2.72, "Cs–F": 3.06}, "neighbours": {"Cs": "6 F at 3.06 Å", "Tl": "6 F at 2.72 Å", "Si": "6 F at 1.70 Å [SiF₆ octahedron]", "F": "1 Si at 1.70 Å, 1 Tl at 2.72 Å (Si–F–Tl 109°) and 1 Cs at 3.06 Å"}, "shortest_distances_of_other_pairs_Å": {"Tl–Si": 3.64}, "lowest_mixture_of_other_formulas": [{"formula": "Cs2SiF6", "space_group": "Fm-3m", "share_of_atoms": 0.5, "formation_energy_eV_per_atom": -3.43, "structure_is_from": "the Materials Project"}, {"formula": "Tl2SiF6", "space_group": "Fm-3m", "share_of_atoms": 0.5, "formation_energy_eV_per_atom": -2.872, "structure_is_from": "the Materials Project"}], "energy_above_that_mixture_meV_per_atom": 65}, "structure": {"cell": {"a": 6.299, "c": 5.408}, "sites": [["Cs", "1a", 0, 0, 0], ["Tl", "1d", "1/3", "2/3", 0.5], ["Si", "1f", "2/3", "1/3", 0.5], ["F", "6l", 0.4452, 0.1134, 0.6812]], "relaxed_in": "r²SCAN", "before_relaxation": {"source": "a calculated one from the Alexandria database", "space_group": "P312", "cell": {"a": 6.381, "c": 5.443}, "sites": [["Cs", "1a", 0, 0, 0], ["Tl", "1d", "1/3", "2/3", 0.5], ["Si", "1f", "2/3", "1/3", 0.5], ["F", "6l", 0.4448, 0.1129, 0.6825]]}}, "notes_on_the_results": {"notes": ["Through its 6 F, Tl shares edges with 3 Si. Through its 6 F, Si shares edges with 3 Tl. That count leaves out Cs.", "No moments survive from a start with parallel spins.", "The band gap is indirect, from a point near k = (0.34, 0.33, 0.49) to A. The least direct gap lies at a point near k = (0.34, 0.33, 0.49). Here k is in the reciprocal axes of the conventional cell."]}, "run_times": {"relaxation_and_ground_state": ["The learned potential PET-MAD, first guess at the structure, which DFT may not use (9 atoms): 11 s on 4 vCPUs (Intel Xeon).", "Our DFT code, r²SCAN single point, 2 runs (9 atoms): 9 s (4×4×4 k-mesh) and 15 s (80 k-points, spin-polarised) on 4 vCPUs (Intel Xeon).", "Our DFT code, r²SCAN relaxation (9 atoms, 80 k-points, 7 steps): 22 s on 4 vCPUs (Intel Xeon).", "Our DFT code, r²SCAN relaxation (9 atoms, 252 k-points, 2 steps): 7 s on 16 vCPUs (Intel Xeon).", "Our DFT code, r²SCAN single point with band energies, 3 runs (9 atoms, 80 k-points): from 18 s (bands at 44 k-points) to 23 s (bands at 52 k-points) on 4 vCPUs (Intel Xeon), summing to 64 s.", "Our DFT code, r²SCAN+SOC single point with band energies (9 atoms, 4×4×4 k-mesh, bands at 10 k-points): 23 s on 4 vCPUs (Intel Xeon).", "Our DFT code, r²SCAN+SOC single point with band energies (9 atoms, 4×4×4 k-mesh, with a search for the band edges over many further k-points): 10 s on 16 vCPUs (Intel Xeon).", "Together these used 14 vCPU-minutes."]}}